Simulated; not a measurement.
{"title": "Selective deposition: binding and first reactions of Hf(OiPr)₄ [tetraisopropoxohafnium] on β-Si₃N₄(0001) with 6.0 OH and 6.0 NH per nm²", "notation": "A star marks what is bound to the surface. OiPr is isopropoxo.", "series": [{"series": "Selective deposition: Hf(OiPr)₄ [tetraisopropoxohafnium] on each surface", "what_changes": "the surface"}, {"series": "Selective deposition: each precursor on β-Si₃N₄(0001) with 6.0 OH and 6.0 NH per nm²", "what_changes": "the precursor"}], "method": {"slab": "The slab was cut from the bulk crystal, with five atomic planes. Its lowest layers are held at the bulk's places, and their cut bonds are capped with H. Its top was annealed with the learned potential PET-MAD-S 1.6, and r²SCAN+rVV10 then chose among several forms. For this record DFT relaxed all but the 60 held atoms of the slab's 150 (Si₄₅N₆₀H₃₆O₉), in a periodic cell of 13.16 by 13.16 Å at 120° (1.50 nm²) that is 30 Å high.", "dft": "Plane-wave PAW DFT, with a cutoff of 540 eV (around which the plane waves fade out), the Γ point alone, Gaussian smearing of 0.01 eV and a dipole correction. Each gas is one molecule in a box, at the same cutoff. Structures were converged on r²SCAN+rVV10's own forces, to 0.03 eV/Å unless a doubt says otherwise, by our optimiser, in which a learned potential only chooses the next point. Each energy is then a single point with a search for lower electronic states, magnetic ones included. The values in HSE06-D3(BJ), optB88-vdW, rev-vdW-DF2 and ωB97M-V are such single points on r²SCAN+rVV10's structures, and not those methods' own minima or saddles.", "search_for_poses": "Poses of the whole molecule were proposed by the learned potential PET-MAD-S 1.6.0 and another learned potential, from 240 starts and by brief heating. DFT relaxed 7 of the lowest. The bound state is the lowest that stayed whole, of those and of the reactions' own starts, and a lower one may exist.", "search_for_reactions": "The sorts of reaction were chosen by rule, from the molecule's groups and the face's sites. Each was searched with the potential PET-MAD (PET-MAD-S 1.6, learned from r²SCAN without spin), with D3(BJ) added, from many docked starts at a few sites of each kind and from the lowest poses, by climbing from half-made bonds and by driving them. A second search with a learned potential proposed further paths. DFT followed the likeliest paths of the likeliest sorts, going by their tops and by how firmly their products are held. A product is its own path's, and a lower one may lie at another site. A saddle has a negative curvature in DFT, and was followed down on both sides. No barrier was searched for between the gas, the bound state and a path's own start. A lower path, or another reaction altogether, may exist.", "warnings": "The optimiser's points go through the program's interface for dynamics, which can warn of a trajectory's energy whenever the search jumps to an unrelated structure. A real change of electronic state at a given structure shows against its single point, and is then listed as a doubt.", "states": "All of these are r²SCAN+rVV10's, unless a key names another method. An atom's number is its place in the cell, and a bonded neighbour is any atom within about 1.3 times the sum of the covalent radii, which at a saddle can be a mere contact. Energies count from the surface before the step, with any arriving gas far away. An imaginary wavenumber is from DFT's curvature along a direction that the optimiser's model gave, so its size is a lower limit. A slab's gap and edges are those of the whole thin slab at its k-points, surface states and underside included, so they aren't the material's own. Where a molecule has no bound empty level, its LUMO is a state of its box. The dipole is the whole cell's, and is positive where its positive end is on top. Lists of vibrations hold the other atoms still, and so can give a smaller imaginary one. Positions are those of the molecule and the atoms that hold it, with the vacuum along +z."}, "known_errors": ["This method's transition states missed our check against measurements: r²SCAN+rVV10 put 18 of 19, mostly of small molecules on silicon and metals, lower against the gas than experiments do, and was off by 0.38 eV on average (76% of their mean size, or 3.7 decades in a rate at 250 °C), and rev-vdW-DF2 by 0.30 eV (59%). A second check judged r²SCAN+rVV10's mean errors by pass marks that we fixed beforehand. Its measurements are mostly of small molecules, and its desorptions mostly of weakly bound ones, near 200 K. The 55 free-energy barriers to desorption from metals were 22% off, mostly too high, which passes, but is no better than guessing one value for all (rev-vdW-DF2 was 30% off, mostly too low, and misses). Without Au and Ag r²SCAN+rVV10's error is 32%, which would miss. The 31 on bare oxides and graphite were 18% off, which passes (rev-vdW-DF2 was 29% off, and misses). The 20 prefactors of desorption were 1.5 decades off, mostly too high, which only just passes, but is no better than guessing one value for all. The 16 free-energy barriers to a first reaction on metals were 26% off, mostly too low, which misses (rev-vdW-DF2 was 26% off, mostly too low, and misses). The 14 free-energy barriers to a layer's decomposition on metals were 51% off, mostly too high, which misses, and is no better than guessing one value for all (rev-vdW-DF2 was 50% off, and misses). The worst was four times too high, in a perfect layer that left its fragments no free site, and 3 more layers gave no value. The 10 chances that a precursor reacts at a collision were 4.2 decades off, too high in 8, which misses, and is no better than guessing one value for all (rev-vdW-DF2 was 4.0 decades off, too high in 8, and misses). About half of those references are our estimates from the dose that saturates a face, whereas the calculation is for its best site. The 12 chances that H₂ or CH₄ reacts at a collision with a metal were 1.6 decades off, too high in 12, which passes (rev-vdW-DF2 was 1.0 decades off, too high in 10, and passes). The 43 full layers' densities were 27% off, which misses. On metals the outcome was right for 42 of 43 molecules that react on heating, and 18 of 27 that leave whole, which misses. Another 5 of its slowest cases hadn't ended. No rate was checked for a precursor of Mo, Ru or Hf, on a native oxide, or for any precursor on a layer.", "In r²SCAN+rVV10, 39 bound states moved by 0.02 eV on average (1% of the binding), and by 0.2 eV at most. The tops of 34 fastest reactions moved by 0.11 eV (11% of the barrier): four were lower by 0.1 to 0.5 eV, and three were higher, the worst by 0.8 and 1.2 eV. Once a slower reaction's top fell by 0.5 eV, which made it the fastest. Both searches share their potentials and their rules for sites, so they can miss the same path.", "Outside the rates, energies are electronic ones, extrapolated to no smearing, with no zero-point, thermal or entropy terms and no spin–orbit coupling. They hold for this slab and coverage, and the slab's size wasn't varied for this case.", "The face is one ideal slab, without steps, defects or impurities other than any that its description names, and it carries one such molecule in each cell.", "These are calculated steps on ideal slabs, and no forecast of whether or where a film grows, even where the methods agree. A rule that we built on such steps called 22 of 50 published cases of selective deposition rightly (44%), where always saying “no selectivity” gets 25.", "The hydroxylated Si₃N₄ slab isn't in its lowest form. The values here count from the slab as it was prepared, unless they say otherwise."], "binding": {"value": {"quantity": "adsorption energy, which is negative where it binds. With its sign turned it's the barrier to desorption, if none lies in the way of adsorption", "eV": {"r²SCAN+rVV10": -1.71, "HSE06-D3(BJ)": -1.66, "optB88-vdW": -1.86, "rev-vdW-DF2": -1.41, "ωB97M-V": -1.81}, "agreement": "The slab's 5 methods with dispersion agree on the sign, and span 0.45 eV, or 26% of r²SCAN+rVV10's value."}, "relaxed_poses_above_the_lowest_in_r²SCAN+rVV10_eV": "0.00, 0.01, 0.03, 0.03, 0.13, 0.17, 0.25. These are the relaxations' own energies, before any search for a lower magnetic state.", "held_by": "1 bond between its Hf and the face's O and 2 hydrogen bonds between its O and the face's H", "shortest_distances_Å": {"its Hf to the face's O": 2.34, "its O to the face's H": 1.77}, "its_most_stretched_bond": "Hf–O, by 6%", "states": {"the surface alone": {"bonded_neighbours_Å": {"O134": "H137 0.97, Si86 1.63", "H149": "O146 0.97"}, "bader_charges_e": {"O134": -1.46, "H149": 0.61}, "gap_eV": {"r²SCAN+rVV10": 4.69, "HSE06-D3(BJ)": 5.07}, "band_edges_from_the_vacuum_eV": {"r²SCAN+rVV10": {"highest_filled": -6.61, "lowest_empty": -1.92}, "HSE06-D3(BJ)": {"highest_filled": -7.25, "lowest_empty": -2.17}}, "dipole_e_Å": -1.2}, "the free molecule": {"bonded_neighbours_Å": {"Hf151": "O166 1.92, O177 1.92, O188 1.92, O155 1.92", "O166": "C164 1.40, Hf151 1.92"}, "bader_charges_e": {"Hf151": 2.64, "O166": -1.27}, "homo_lumo_gap_eV": {"r²SCAN+rVV10": 5.94, "HSE06-D3(BJ)": 6.44}}, "the bound molecule": {"bonded_neighbours_Å": {"O134": "H137 0.99, Si86 1.66, Hf151 2.34", "H149": "O146 0.99", "Hf151": "O188 1.92, O155 1.92, O177 2.00, O166 2.04, O134 2.34", "O166": "C164 1.44, Hf151 2.04"}, "bader_charges_e": {"O134": -1.5, "H149": 0.64, "Hf151": 2.66, "O166": -1.23, "sum over the atoms from the gas": 0.04}, "gap_eV": {"r²SCAN+rVV10": 4.68, "HSE06-D3(BJ)": 5.07}, "dipole_e_Å": -0.37}}, "vibrations": {"method": "r²SCAN+rVV10, harmonic, with imaginary wavenumbers written as negative", "moving_atoms": "C12H31HfO5", "zero_point_energy_less_the_reactants_eV": 0.06, "wavenumbers_per_cm": [3272, 3261, 3151, 3118, 3110, 3110, 3107, 3107, 3106, 3104, 3103, 3102, 3097, 3096, 3094, 3094, 3090, 3085, 3079, 3023, 3022, 3021, 3018, 3017, 3013, 3009, 3009, 2999, 2977, 2965, 2945, 1500, 1497, 1495, 1494, 1490, 1488, 1485, 1480, 1478, 1475, 1474, 1473, 1471, 1469, 1467, 1463, 1402, 1401, 1397, 1394, 1384, 1383, 1379, 1378, 1377, 1374, 1367, 1360, 1359, 1354, 1353, 1346, 1194, 1188, 1183, 1181, 1175, 1161, 1159, 1151, 1149, 1147, 1130, 1122, 1096, 1095, 1048, 1036, 1029, 959, 949, 939, 937, 933, 931, 924, 922, 917, 916, 863, 860, 843, 824, 807, 792, 742, 696, 575, 560, 542, 503, 496, 474, 454, 438, 426, 420, 410, 406, 373, 370, 318, 308, 288, 284, 276, 274, 271, 269, 250, 241, 234, 227, 211, 203, 179, 146, 137, 135, 117, 108, 100, 95, 86, 84, 75, 71, 64, 59, 52, 42, 35, 34, 29, 26, 20]}, "positions_Å": "Si86 -11.64 9.83 12.96; O134 -11.14 8.97 14.29; H137 -11.24 7.99 14.14; O146 -12.98 12.71 14.34; H149 -12.79 12.01 15.00; Hf151 -11.06 9.59 16.55; C152 -9.68 5.91 17.65; C153 -10.97 6.30 16.95; C154 -12.20 5.95 17.77; O155 -10.96 7.68 16.66; H156 -9.65 4.83 17.82; H157 -9.59 6.42 18.61; H158 -8.82 6.18 17.03; H159 -11.02 5.76 16.00; H160 -12.18 6.48 18.73; H161 -12.24 4.88 17.96; H162 -13.10 6.24 17.23; C163 -14.99 11.50 16.38; C164 -13.84 10.73 16.99; C165 -14.29 9.36 17.49; O166 -12.77 10.57 16.04; H167 -14.70 12.52 16.11; H168 -15.82 11.57 17.09; H169 -15.36 10.99 15.48; H170 -13.44 11.30 17.84; H171 -13.46 8.80 17.91; H172 -14.74 8.79 16.68; H173 -15.04 9.47 18.28; C174 -8.13 11.71 17.79; C175 -8.10 10.61 16.75; C176 -7.76 9.25 17.35; O177 -9.37 10.54 16.07; H178 -8.89 11.50 18.54; H179 -8.37 12.67 17.32; H180 -7.16 11.81 18.28; H181 -7.35 10.86 15.99; H182 -8.50 8.98 18.11; H183 -7.74 8.48 16.58; H184 -6.78 9.28 17.83; C185 -11.52 11.44 20.33; C186 -11.43 10.02 19.78; C187 -10.37 9.20 20.50; O188 -11.16 10.05 18.41; H189 -12.27 12.01 19.79; H190 -10.56 11.94 20.21; H191 -11.78 11.43 21.39; H192 -12.41 9.53 19.92; H193 -10.32 8.20 20.07; H194 -10.61 9.11 21.56; H195 -9.40 9.67 20.40"}, "reactions": [{"sort": "exchange of its OiPr with the face's O–H", "equation": "O–H* + Hf(OiPr)₄ → O–Hf(OiPr)₃* + iPrOH", "reacting_bonds": {"where_the_path's_search_began": "at an OH bonded to one Si, with that group's own hydrogen", "bonds_to_form": ["H137–O155", "Hf151–O134"], "bonds_to_break": ["O134–H137"], "bonds_free_to_break_or_stay": ["Hf151–O155"]}, "outcome": "One saddle was found on the path.", "values": [{"quantity": "barrier, from the bound molecule to the highest saddle", "eV": {"r²SCAN+rVV10": 0.39, "HSE06-D3(BJ)": 0.4, "optB88-vdW": 0.39, "rev-vdW-DF2": 0.38, "ωB97M-V": 0.45}, "agreement": "The slab's 5 methods with dispersion span 0.07 eV, or 18% of r²SCAN+rVV10's value."}, {"quantity": "energy of the highest saddle, from the reactants apart", "eV": {"r²SCAN+rVV10": -1.32, "HSE06-D3(BJ)": -1.26, "optB88-vdW": -1.47, "rev-vdW-DF2": -1.03, "ωB97M-V": -1.36}, "agreement": "The slab's 5 methods with dispersion agree on the sign, and span 0.44 eV, or 33% of r²SCAN+rVV10's value."}, {"quantity": "reaction energy with all the products on the surface, from the reactants apart", "eV": {"r²SCAN+rVV10": -1.75, "HSE06-D3(BJ)": -1.69, "optB88-vdW": -1.88, "rev-vdW-DF2": -1.41, "ωB97M-V": -1.88}, "agreement": "The slab's 5 methods with dispersion agree on the sign, and span 0.47 eV, or 27% of r²SCAN+rVV10's value."}, {"quantity": "reaction energy with the by-product in the gas, from the reactants apart", "eV": {"r²SCAN+rVV10": -0.8, "HSE06-D3(BJ)": -0.87, "optB88-vdW": -0.95, "rev-vdW-DF2": -0.63, "ωB97M-V": -0.88}, "agreement": "The slab's 5 methods with dispersion agree on the sign, and span 0.32 eV, or 40% of r²SCAN+rVV10's value."}, {"quantity": "desorption energy of the by-product, which includes the surface's relaxation afterwards, with no barrier searched for", "eV": {"r²SCAN+rVV10": 0.95, "HSE06-D3(BJ)": 0.82, "optB88-vdW": 0.93, "rev-vdW-DF2": 0.77, "ωB97M-V": 1.0}, "agreement": "The slab's 5 methods with dispersion agree on the sign, and span 0.23 eV, or 24% of r²SCAN+rVV10's value."}], "states": [{"state": "the path's start", "is": "a minimum", "energy_eV": -1.7, "lengths_Å": {"H137–O155": 2.55, "Hf151–O134": 2.35, "O134–H137": 0.99, "Hf151–O155": 1.92}, "bonded_neighbours_Å": {"O134": "H137 0.99, Si86 1.66, Hf151 2.35", "H137": "O134 0.99", "Hf151": "O155 1.92, O188 1.93, O177 2.00, O166 2.03, O134 2.35", "O155": "C153 1.41, Hf151 1.92"}, "bader_charges_e": {"O134": -1.5, "H137": 0.63, "Hf151": 2.66, "O155": -1.26, "sum over the atoms from the gas": 0.05}, "gap_eV": {"r²SCAN+rVV10": 4.68, "HSE06-D3(BJ)": 5.07}, "dipole_e_Å": -0.39}, {"state": "the saddle", "is": "a saddle", "energy_eV": -1.32, "lengths_Å": {"H137–O155": 1.23, "Hf151–O134": 2.24, "O134–H137": 1.19, "Hf151–O155": 2.08}, "angles_deg": {"O134–H137–O155": 137, "Hf151–O155–H137": 83, "H137–O134–Hf151": 77, "O155–Hf151–O134": 63}, "imaginary_wavenumber_per_cm": 953, "bonded_neighbours_Å": {"O134": "H137 1.19, Si86 1.63, Hf151 2.24", "H137": "O134 1.19, O155 1.23, Hf151 2.28", "Hf151": "O188 1.91, O177 1.96, O166 1.98, O155 2.08, O134 2.24, H137 2.28", "O155": "H137 1.23, C153 1.44, Hf151 2.08"}, "bader_charges_e": {"O134": -1.54, "H137": 0.65, "Hf151": 2.67, "O155": -1.25}, "gap_eV": {"r²SCAN+rVV10": 4.66, "HSE06-D3(BJ)": 5.07}, "dipole_e_Å": 0.1}, {"state": "the path's end", "is": "a minimum", "energy_eV": -1.75, "lengths_Å": {"H137–O155": 0.97, "Hf151–O134": 2.05, "O134–H137": 2.12, "Hf151–O155": 2.23}, "bonded_neighbours_Å": {"O134": "Si86 1.61, Hf151 2.05", "H137": "O155 0.97", "Hf151": "O188 1.95, O177 1.97, O166 1.98, O134 2.05, O155 2.23", "O155": "H137 0.97, C153 1.48, Hf151 2.23"}, "bader_charges_e": {"O134": -1.56, "H137": 0.63, "Hf151": 2.68, "O155": -1.2}, "gap_eV": {"r²SCAN+rVV10": 4.64, "HSE06-D3(BJ)": 5.07}, "dipole_e_Å": 0.08}, {"state": "the surface after the step", "is": "a minimum", "lengths_Å": {"Hf151–O134": 1.96}, "bonded_neighbours_Å": {"O134": "Si86 1.64, Hf151 1.96", "Hf151": "O188 1.89, O177 1.95, O166 1.96, O134 1.96"}, "bader_charges_e": {"O134": -1.52, "Hf151": 2.62}, "gap_eV": {"r²SCAN+rVV10": 4.54, "HSE06-D3(BJ)": 5.07}, "band_edges_from_the_vacuum_eV": {"r²SCAN+rVV10": {"highest_filled": -5.14, "lowest_empty": -0.6}, "HSE06-D3(BJ)": {"highest_filled": -5.78, "lowest_empty": -0.71}}, "dipole_e_Å": 0.01}, {"state": "the leaving gas", "is": "a molecule of C₃H₈O", "lengths_Å": {"H137–O155": 0.96}, "bonded_neighbours_Å": {"H137": "O155 0.96", "O155": "H137 0.96, C153 1.43"}, "bader_charges_e": {"H137": 0.55, "O155": -1.11}, "homo_lumo_gap_eV": {"r²SCAN+rVV10": 6.3, "HSE06-D3(BJ)": 6.89}}], "vibrations_at_its_top": {"method": "r²SCAN+rVV10, harmonic, with imaginary wavenumbers written as negative", "moving_atoms": "C12H31HfO5", "zero_point_energy_less_the_reactants_eV": -0.03, "wavenumbers_per_cm": [3338, 3282, 3122, 3116, 3115, 3114, 3111, 3109, 3107, 3107, 3106, 3105, 3100, 3098, 3098, 3094, 3094, 3092, 3069, 3026, 3025, 3025, 3022, 3022, 3018, 3017, 3016, 2985, 2981, 2957, 1798, 1502, 1500, 1497, 1493, 1489, 1487, 1485, 1482, 1478, 1476, 1474, 1473, 1472, 1470, 1469, 1461, 1403, 1401, 1398, 1397, 1387, 1385, 1385, 1380, 1380, 1377, 1365, 1364, 1359, 1353, 1350, 1342, 1191, 1187, 1186, 1185, 1173, 1160, 1159, 1156, 1149, 1140, 1129, 1120, 1090, 1056, 1043, 1028, 1016, 969, 949, 940, 936, 935, 933, 927, 923, 920, 917, 888, 863, 852, 834, 802, 753, 723, 582, 560, 537, 517, 494, 474, 454, 440, 429, 419, 416, 406, 401, 365, 364, 320, 300, 293, 288, 283, 278, 268, 249, 239, 238, 227, 213, 195, 190, 151, 145, 128, 126, 114, 109, 106, 101, 91, 83, 67, 65, 63, 54, 52, 45, 35, 30, 24, 16, -935]}, "positions_Å": {"the saddle": "Si86 1.53 9.80 13.01; O134 2.06 9.06 14.36; H137 1.99 8.02 14.95; Hf151 2.12 9.67 16.52; C152 3.43 6.12 17.40; C153 2.13 6.30 16.65; C154 0.91 6.05 17.51; O155 2.07 7.64 16.11; H156 3.52 5.10 17.77; H157 3.49 6.81 18.24; H158 4.28 6.30 16.73; H159 2.11 5.62 15.79; H160 0.92 6.71 18.38; H161 0.90 5.02 17.86; H162 0.00 6.22 16.94; C163 -1.78 11.63 16.40; C164 -0.67 10.87 17.10; C165 -1.13 9.48 17.51; O166 0.49 10.78 16.25; H167 -1.49 12.65 16.16; H168 -2.67 11.67 17.04; H169 -2.07 11.12 15.48; H170 -0.37 11.44 17.99; H171 -0.32 8.93 18.00; H172 -1.47 8.92 16.64; H173 -1.96 9.55 18.22; C174 5.16 11.84 17.83; C175 5.09 10.76 16.77; C176 5.47 9.39 17.30; O177 3.76 10.72 16.23; H178 4.48 11.61 18.66; H179 4.87 12.81 17.41; H180 6.17 11.93 18.22; H181 5.76 11.03 15.95; H182 4.83 9.11 18.13; H183 5.40 8.64 16.51; H184 6.51 9.40 17.65; C185 1.19 10.43 20.41; C186 1.92 9.25 19.80; C187 3.26 9.00 20.48; O188 2.11 9.48 18.42; H189 0.21 10.56 19.95; H190 1.76 11.35 20.26; H191 1.05 10.28 21.48; H192 1.30 8.35 19.91; H193 3.77 8.15 20.04; H194 3.11 8.80 21.54; H195 3.90 9.88 20.39", "the surface after the step": "Si86 1.53 9.79 13.00; O134 2.03 9.00 14.34; Hf151 2.09 9.73 16.16; C163 -1.81 11.60 16.43; C164 -0.68 10.94 17.20; C165 -1.05 9.55 17.66; O166 0.52 10.89 16.39; H167 -1.56 12.63 16.15; H168 -2.71 11.63 17.05; H169 -2.04 11.03 15.53; H170 -0.43 11.56 18.07; H171 -0.25 9.09 18.23; H172 -1.29 8.92 16.80; H173 -1.94 9.59 18.30; C174 5.16 11.95 17.84; C175 5.06 10.80 16.86; C176 5.39 9.46 17.49; O177 3.73 10.78 16.32; H178 4.48 11.79 18.68; H179 4.92 12.89 17.36; H180 6.18 12.02 18.24; H181 5.74 10.98 16.02; H182 4.73 9.26 18.33; H183 5.29 8.65 16.75; H184 6.43 9.45 17.84; C185 2.77 6.95 19.24; C186 2.01 6.98 17.93; C187 2.55 5.99 16.91; O188 2.07 8.29 17.38; H189 2.40 7.71 19.92; H190 3.84 7.13 19.06; H191 2.67 5.97 19.71; H192 0.95 6.76 18.12; H193 1.96 6.01 16.00; H194 2.51 4.97 17.30; H195 3.59 6.21 16.67"}}, {"sort": "exchange of its OiPr with the face's N–H", "equation": "N–H* + Hf(OiPr)₄ → N–Hf(OiPr)₃* + iPrOH", "reacting_bonds": {"where_the_path's_search_began": "at an NH bonded to two Si, with that group's own hydrogen, from a start that also touches an NH bonded to two Si", "bonds_to_form": ["H132–O155", "Hf151–N99"], "bonds_to_break": ["N99–H132"], "pairs_that_the_search_drew_together": ["Hf151–N103"], "bonds_free_to_break_or_stay": ["Hf151–O155"]}, "outcome": "One saddle was found on the path. The product has a lower form, which a learned potential found and DFT relaxed, and the way to it wasn't calculated.", "doubts": ["Some of these results are doubtful; see the notes after them."], "values": [{"quantity": "barrier, from the bound molecule to the highest saddle", "eV": {"r²SCAN+rVV10": 1.19, "HSE06-D3(BJ)": 1.14, "optB88-vdW": 1.16, "rev-vdW-DF2": 1.16, "ωB97M-V": 1.21}, "agreement": "The slab's 5 methods with dispersion span 0.07 eV, or 6% of r²SCAN+rVV10's value."}, {"quantity": "energy of the highest saddle, from the reactants apart", "eV": {"r²SCAN+rVV10": -0.53, "HSE06-D3(BJ)": -0.52, "optB88-vdW": -0.71, "rev-vdW-DF2": -0.25, "ωB97M-V": -0.6}, "agreement": "The slab's 5 methods with dispersion agree on the sign, and span 0.46 eV, or 87% of r²SCAN+rVV10's value."}, {"quantity": "reaction energy with all the products on the surface, from the reactants apart", "eV": {"r²SCAN+rVV10": -1.04, "HSE06-D3(BJ)": -0.97, "optB88-vdW": -1.13, "rev-vdW-DF2": -0.64, "ωB97M-V": -1.2}, "agreement": "The slab's 5 methods with dispersion agree on the sign, and span 0.56 eV, or 54% of r²SCAN+rVV10's value."}, {"quantity": "reaction energy with the by-product in the gas, from the reactants apart", "eV": {"r²SCAN+rVV10": -0.49, "HSE06-D3(BJ)": -0.55, "optB88-vdW": -0.54, "rev-vdW-DF2": -0.22, "ωB97M-V": -0.63}, "agreement": "The slab's 5 methods with dispersion agree on the sign, and span 0.41 eV, or 84% of r²SCAN+rVV10's value."}, {"quantity": "the same, with the product in its settled form", "eV": {"r²SCAN+rVV10": -0.63, "HSE06-D3(BJ)": -0.7, "optB88-vdW": -0.69, "rev-vdW-DF2": -0.38, "ωB97M-V": -0.73}, "agreement": "The slab's 5 methods with dispersion agree on the sign, and span 0.35 eV, or 56% of r²SCAN+rVV10's value."}, {"quantity": "desorption energy of the by-product, which includes the surface's relaxation afterwards, with no barrier searched for", "eV": {"r²SCAN+rVV10": 0.56, "HSE06-D3(BJ)": 0.43, "optB88-vdW": 0.59, "rev-vdW-DF2": 0.43, "ωB97M-V": 0.57}, "agreement": "The slab's 5 methods with dispersion agree on the sign, and span 0.16 eV, or 29% of r²SCAN+rVV10's value."}], "states": [{"state": "the saddle", "is": "a saddle", "energy_eV": -0.53, "lengths_Å": {"H132–O155": 1.05, "Hf151–N99": 3.22, "N99–H132": 1.6, "Hf151–N103": 4.33, "Hf151–O155": 2.15}, "angles_deg": {"N99–H132–O155": 151, "Hf151–O155–H132": 103, "H132–N99–Hf151": 53, "O155–Hf151–N99": 53}, "imaginary_wavenumber_per_cm": 36, "bonded_neighbours_Å": {"N99": "Si85 1.65, Si72 1.66", "N103": "H127 1.02, Si93 1.74, Si67 1.75", "H132": "O155 1.05", "Hf151": "O177 1.89, O166 1.94, O188 2.03, O155 2.15, O133 2.39, O140 2.45", "O155": "H132 1.05, C153 1.45, Hf151 2.15"}, "bader_charges_e": {"N99": -2.29, "N103": -1.99, "H132": 0.63, "Hf151": 2.71, "O155": -1.25}, "gap_eV": {"r²SCAN+rVV10": 4.65, "HSE06-D3(BJ)": 5.05}, "dipole_e_Å": -0.26, "other_bonds_since_the_reactants": "O133–Hf151 and O140–Hf151 formed"}, {"state": "the path's end", "is": "a minimum", "energy_eV": -1.04, "lengths_Å": {"H132–O155": 0.99, "Hf151–N99": 2.39, "N99–H132": 2.73, "Hf151–N103": 4.49, "Hf151–O155": 2.32}, "bonded_neighbours_Å": {"N99": "Si85 1.68, Si72 1.71, Hf151 2.39", "N103": "H127 1.02, Si93 1.72, Si67 1.73", "H132": "O155 0.99", "Hf151": "O177 1.91, O166 2.00, O188 2.04, O140 2.26, O155 2.32, O133 2.68, N99 2.39", "O155": "H132 0.99, C153 1.47, Hf151 2.32"}, "bader_charges_e": {"N99": -2.29, "N103": -2.0, "H132": 0.63, "Hf151": 2.69, "O155": -1.2}, "gap_eV": {"r²SCAN+rVV10": 4.67, "HSE06-D3(BJ)": 5.06}, "dipole_e_Å": -0.47, "other_bonds_since_the_reactants": "O133–Hf151 and O140–Hf151 formed"}, {"state": "the surface after the step", "is": "a minimum", "lengths_Å": {"Hf151–N99": 2.21, "Hf151–N103": 4.56}, "bonded_neighbours_Å": {"N99": "Si85 1.68, Si72 1.70, Hf151 2.21", "N103": "H127 1.02, Si93 1.72, Si67 1.73", "Hf151": "O177 1.90, O166 1.99, O188 2.00, O140 2.27, O133 2.60, N99 2.21"}, "bader_charges_e": {"N99": -2.27, "N103": -2.01, "Hf151": 2.64}, "gap_eV": {"r²SCAN+rVV10": 4.68, "HSE06-D3(BJ)": 5.07}, "band_edges_from_the_vacuum_eV": {"r²SCAN+rVV10": {"highest_filled": -5.9, "lowest_empty": -1.23}, "HSE06-D3(BJ)": {"highest_filled": -6.56, "lowest_empty": -1.5}}, "dipole_e_Å": -0.62, "other_bonds_since_the_reactants": "O133–Hf151 and O140–Hf151 formed"}, {"state": "the settled product", "bonded_neighbours_Å": {"N99": "Si85 1.68, Si72 1.69, Hf151 2.18", "N103": "H127 1.02, Si93 1.71, Si67 1.72", "Hf151": "O177 1.91, O166 1.94, O188 2.01, O145 2.50, O140 2.53, N99 2.18"}, "bader_charges_e": {"N99": -2.28, "N103": -2.01, "Hf151": 2.64}, "gap_eV": {"r²SCAN+rVV10": 4.68, "HSE06-D3(BJ)": 5.07}, "dipole_e_Å": -0.72}], "notes_on_the_results": {"doubts": ["Another proposed path, which might be lower, came to nothing in DFT. What stays took another site."]}}], "rates": {"about": "Rates are by transition-state theory, from each named method's energies on r²SCAN+rVV10's structures, with a value for each temperature. The spread is the range of the methods' logarithms. rev-vdW-DF2 and optB88-vdW are close kin, so their agreement shows little. Gases are ideal, with their translation, rigid rotation, symmetry number and spin. Calculated vibrations are r²SCAN+rVV10's harmonic ones, of the whole molecule and of the surface's light atoms that it engages. A small imaginary one counts as real, and any under 50 cm⁻¹ is raised to that. Estimated vibrations come from a rule of ours, which turns a gas's rigid motions into soft vibrations and is fitted to calculated ones, so their prefactors are only typical ones. On 919 calculated states, most of them outside that fit, it misses the free energy's thermal part by 12% on average (about 13-fold in a rate at 280 °C), and by far more with bulky ligands, so it's shifted to match a like calculated state where there is one. Every site is taken to cover 0.2 nm², to match the calculated one, to ignore its neighbours and to trap each molecule that strikes it while it's empty. Desorption follows from that by detailed balance. “At once” marks a constant over kT/h, about 10¹³ s⁻¹, where this theory fails and no spread is given. A reaction's rate is how fast an unreacted site is converted for good, if that were its only reaction. A product can fall back until its by-product leaves, or until a further step uses it up, which is assumed to take a second. Only the time that a site spends unreacted is counted, so a rate can exceed that step's. The rate includes the wait for a molecule, so it can't exceed the collisions, and methods that all reach that limit may still differ on the barrier. Tunnelling, other conformers and a weakly bound molecule's free gliding are left out, so the spread isn't the whole error. These are single steps on an ideal face, and not rates of growth.", "celsius": [150, 250, 350, 450], "gas_pressure_Pa": 10, "log10_collisions_with_a_site_per_second": [4.1, 4.1, 4.0, 4.0], "the_whole_molecule": {"vibrations": "calculated", "entropy_of_adsorption_J_per_mol_K_at_250_C_and_1_bar": -264, "desorption": {"log10_prefactor_per_second_at_250_C": 21.6, "arrhenius_activation_energy_eV_at_250_C": {"r²SCAN+rVV10": 1.63, "rev-vdW-DF2": 1.33, "optB88-vdW": 1.78, "HSE06-D3(BJ)": 1.58, "ωB97M-V": 1.73}, "log10_rate_constant_per_second": {"r²SCAN+rVV10": [2.2, 5.9, 8.4, 10.2], "rev-vdW-DF2": [5.8, 8.9, 10.9, 12.4], "optB88-vdW": [0.4, 4.5, 7.2, 9.2], "HSE06-D3(BJ)": [2.9, 6.5, 8.9, 10.6], "ωB97M-V": [1.0, 5.0, 7.6, 9.6], "spread": [5.4, 4.4, 3.7, 3.2]}}, "log10_share_of_sites_taken_if_it_did_not_react": {"r²SCAN+rVV10": [0.0, -1.9, -4.4, -6.3], "rev-vdW-DF2": [-1.7, -4.8, -6.9, -8.4], "optB88-vdW": [0.0, -0.6, -3.2, -5.2], "HSE06-D3(BJ)": [0.0, -2.4, -4.9, -6.6], "ωB97M-V": [0.0, -1.0, -3.6, -5.6], "spread": [1.7, 4.2, 3.7, 3.2]}}, "reactions": [{"equation": "O–H* + Hf(OiPr)₄ → O–Hf(OiPr)₃* + iPrOH", "vibrations": "calculated", "over_its_transition_state_from_the_bound_molecule": {"log10_prefactor_per_second_at_250_C": 12.7, "arrhenius_activation_energy_eV_at_250_C": {"r²SCAN+rVV10": 0.32, "rev-vdW-DF2": 0.3, "optB88-vdW": 0.32, "HSE06-D3(BJ)": 0.33, "ωB97M-V": 0.38}, "log10_rate_constant_per_second": {"r²SCAN+rVV10": [9.0, 9.7, 10.2, 10.5], "rev-vdW-DF2": [9.2, 9.8, 10.3, 10.6], "optB88-vdW": [8.9, 9.7, 10.2, 10.5], "HSE06-D3(BJ)": [8.9, 9.6, 10.1, 10.5], "ωB97M-V": [8.2, 9.1, 9.7, 10.1], "spread": [1.0, 0.7, 0.6, 0.5]}}, "log10_reverse_rate_constant_per_second": {"r²SCAN+rVV10": [9.7, 10.3, 10.8, 11.1], "rev-vdW-DF2": [10.3, 10.8, 11.2, 11.5], "optB88-vdW": [9.9, 10.5, 11.0, 11.3], "HSE06-D3(BJ)": [9.7, 10.3, 10.8, 11.1], "ωB97M-V": [8.5, 9.4, 10.0, 10.5], "spread": [1.8, 1.4, 1.2, 1.0]}, "desorption_of_its_by_product": {"log10_prefactor_per_second_at_250_C": 18.6, "arrhenius_activation_energy_eV_at_250_C": {"r²SCAN+rVV10": 0.83, "rev-vdW-DF2": 0.66, "optB88-vdW": 0.81, "HSE06-D3(BJ)": 0.7, "ωB97M-V": 0.88}, "log10_rate_constant_per_second": {"r²SCAN+rVV10": [8.7, 10.6, 11.9, 12.8], "rev-vdW-DF2": [10.8, 12.3, "at once", "at once"], "optB88-vdW": [9.0, 10.8, 12.0, 12.9], "HSE06-D3(BJ)": [10.3, 11.9, 12.9, "at once"], "ωB97M-V": [8.1, 10.1, 11.5, 12.4], "spread": [2.7, 2.2, null, null]}}, "log10_chance_that_a_colliding_molecule_reacts_before_it_leaves": {"r²SCAN+rVV10": [0.0, 0.0, 0.0, -0.2], "rev-vdW-DF2": [0.0, 0.0, -0.7, -1.7], "optB88-vdW": [0.0, 0.0, 0.0, 0.0], "HSE06-D3(BJ)": [0.0, 0.0, 0.0, -0.4], "ωB97M-V": [0.0, 0.0, 0.0, -0.1], "spread": [0.0, 0.0, 0.7, 1.7]}, "log10_rate_per_site_per_second_if_it_were_the_only_reaction": {"r²SCAN+rVV10": [4.1, 4.1, 4.0, 3.8], "rev-vdW-DF2": [4.1, 4.0, 3.3, 2.3], "optB88-vdW": [4.1, 4.1, 4.0, 4.0], "HSE06-D3(BJ)": [4.1, 4.1, 4.0, 3.6], "ωB97M-V": [4.1, 4.1, 4.0, 3.9], "spread": [0.0, 0.1, 0.7, 1.7]}}, {"equation": "N–H* + Hf(OiPr)₄ → N–Hf(OiPr)₃* + iPrOH", "vibrations": "calculated and estimated", "over_its_transition_state_from_the_bound_molecule": {"log10_prefactor_per_second_at_250_C": 12.7, "log10_rate_constant_per_second": {"r²SCAN+rVV10": [-1.2, 1.5, 3.3, 4.6], "rev-vdW-DF2": [-0.9, 1.7, 3.5, 4.8], "optB88-vdW": [-0.8, 1.8, 3.5, 4.8], "HSE06-D3(BJ)": [-0.6, 2.0, 3.7, 5.0], "ωB97M-V": [-1.5, 1.2, 3.1, 4.4], "spread": [0.9, 0.8, 0.6, 0.6]}}, "log10_rate_per_site_per_second_if_it_were_the_only_reaction": {"r²SCAN+rVV10": [-1.2, -0.4, -1.1, -1.6], "rev-vdW-DF2": [-2.6, -3.1, -3.4, -3.6], "optB88-vdW": [-0.8, 1.2, 0.3, -0.4], "HSE06-D3(BJ)": [-0.6, -0.5, -1.2, -1.7], "ωB97M-V": [-1.5, 0.3, -0.5, -1.1], "spread": [2.0, 4.3, 3.7, 3.2]}}]}, "notes_on_the_results": {"doubts": ["The crystal's own narrow channels run straight through the slab, to its held back. Its lowest empty level lies at its back."]}, "run_times": ["placing of the adsorbate's starts, by geometry alone: 14 s on 4 vCPUs (Intel Xeon).", "relaxations with a learned potential, and not DFT, 2 runs (195 atoms): 2 to 77 s each on one shared H100.", "anneals by molecular dynamics, and relaxations with a learned potential, and not DFT, 3 runs (183 to 195 atoms): 20 to 97 s each on one shared H100.", "search for poses with the learned potential PET-MAD-S 1.6.0 and D3 (195 atoms): 3,132 s on 16 vCPUs (Intel Xeon).", "r²SCAN+rVV10 relaxation, with the learned potential PET-MAD choosing the steps, 16 runs (150 to 195 atoms): 42 to 352 s each on 16 vCPUs (AMD EPYC, Intel Xeon).", "r²SCAN+rVV10 single point, with a search for lower electronic states, 17 runs (150 to 195 atoms): 46 to 410 s each on 16 vCPUs (AMD EPYC, Intel Xeon).", "r²SCAN+rVV10 relaxation of a molecule in the DFT code, with the learned potential PET-MAD choosing the steps (45 atoms): 133 s on 16 vCPUs (AMD EPYC).", "r²SCAN+rVV10 single point of a molecule in the DFT code, with a search for lower electronic states (45 atoms): 87 s on 16 vCPUs (AMD EPYC).", "search for the step's paths with the learned potential PET-MAD and D3(BJ), 2 runs (195 atoms): 7,058 to 7,071 s each on 32 vCPUs (AMD EPYC).", "first guesses at the step's saddles with the learned potential PET-MAD and D3(BJ), 2 runs (195 atoms): 749 to 923 s each on 16 vCPUs (AMD EPYC, Intel Xeon).", "searches for saddles and their ends with a learned potential, and not DFT, 6 runs (195 atoms): 28 to 625 s each on one shared H100.", "turning groups about their bonds, with no energies, 2 runs: 5 to 6 s each on 4 vCPUs (AMD EPYC).", "checks of the proposed structures with the learned potential PET-MAD and D3(BJ), 2 runs (195 atoms): 559 to 682 s each on 8 vCPUs (AMD EPYC, Intel Xeon).", "r²SCAN+rVV10 search for saddles and their ends in the DFT code, with the learned potential PET-MAD choosing the steps, 2 runs (195 atoms): 945 to 4,135 s each on 32 vCPUs (AMD EPYC, Intel Xeon).", "r²SCAN+rVV10 relaxation of a molecule in the DFT code, with the learned potential PET-MAD choosing the steps, 2 runs (12 atoms): 18 to 77 s each on 8 vCPUs (AMD EPYC, Intel Xeon).", "r²SCAN+rVV10 single point of a molecule in the DFT code, with a search for lower electronic states, 2 runs (12 atoms): 26 to 61 s each on 8 vCPUs (AMD EPYC, Intel Xeon).", "rev-vdW-DF2 single point of a molecule in the DFT code, with a search for lower electronic states (45 atoms): 51 s on 16 vCPUs (AMD EPYC).", "optB88-vdW single point of a molecule in the DFT code, with a search for lower electronic states (45 atoms): 54 s on 16 vCPUs (AMD EPYC).", "HSE06-D3(BJ) single point of a molecule in the DFT code, with a search for lower electronic states (45 atoms): 15 s on one H200.", "ωB97M-V single point of a molecule in the DFT code, with a search for lower electronic states (45 atoms): 24 s on one H200.", "rev-vdW-DF2 single point of a molecule in the DFT code, with a search for lower electronic states, 2 runs (12 atoms): 16 to 46 s each on 8 vCPUs (AMD EPYC, Intel Xeon).", "optB88-vdW single point of a molecule in the DFT code, with a search for lower electronic states, 2 runs (12 atoms): 19 to 79 s each on 8 vCPUs (AMD EPYC, Intel Xeon).", "HSE06-D3(BJ) single point of a molecule in the DFT code, with a search for lower electronic states, 2 runs (12 atoms): 43 to 62 s each on 8 vCPUs (AMD EPYC, Intel Xeon).", "ωB97M-V single point of a molecule in the DFT code, with a search for lower electronic states, 2 runs (12 atoms): 84 to 133 s each on 8 vCPUs (AMD EPYC, Intel Xeon).", "rev-vdW-DF2 single point, with a search for lower electronic states, 3 runs (150 to 195 atoms): 41 to 104 s each on 16 vCPUs (AMD EPYC, Intel Xeon).", "optB88-vdW single point, with a search for lower electronic states, 3 runs (150 to 195 atoms): 40 to 250 s each on 16 vCPUs (AMD EPYC, Intel Xeon).", "HSE06-D3(BJ) single point, with a search for lower electronic states (150 atoms): 17 s on one H200.", "ωB97M-V single point, with a search for lower electronic states (150 atoms): 26 s on one H200.", "rev-vdW-DF2 single points on 4 structures in the DFT code, with a search for lower electronic states, 2 runs (195 atoms): 233 to 428 s each on 16 vCPUs (AMD EPYC).", "optB88-vdW single points on 4 structures in the DFT code, with a search for lower electronic states, 2 runs (195 atoms): 346 to 455 s each on 16 vCPUs (Intel Xeon).", "HSE06-D3(BJ) single points on 4 structures in the DFT code, with a search for lower electronic states, 2 runs (195 atoms): 1,110 to 2,197 s each on 16 vCPUs (AMD EPYC, Intel Xeon).", "ωB97M-V single points on 4 structures in the DFT code, with a search for lower electronic states (195 atoms): 3,776 s on 16 vCPUs (AMD EPYC).", "HSE06-D3(BJ) single point, with a search for lower electronic states, 2 runs (183 to 195 atoms): 371 to 711 s each on 16 vCPUs (AMD EPYC, Intel Xeon).", "a run of the DFT code that needed more memory, 2 runs (183 to 195 atoms): 3,097 to 4,394 s each on 16 vCPUs (AMD EPYC, Intel Xeon).", "ωB97M-V single point, with a search for lower electronic states (183 atoms): 400 s on 32 vCPUs (AMD EPYC).", "ωB97M-V single points on 4 structures in the DFT code, with a search for lower electronic states (195 atoms): 6,284 s on 32 vCPUs (Intel Xeon).", "r²SCAN+rVV10 force constants by finite differences in the DFT code, 30 runs (45 to 195 atoms): 309 to 2,202 s each on 16 vCPUs (AMD EPYC, Intel Xeon).", "ωB97M-V single point, with a search for lower electronic states (195 atoms): 830 s on 16 vCPUs (AMD EPYC).", "r²SCAN+rVV10 force constants by finite differences in the DFT code (12 atoms): 655 s on 8 vCPUs (Intel Xeon)."]}